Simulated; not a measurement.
{"material": "amorphous SiO₂/largely crystalline HfO₂ with an oxide layer of Be, at 3.6×10¹⁴ cations/cm²", "family": "thinner and thicker dipole layers between amorphous silica and largely crystalline hafnia", "design": {"dopant": "Be", "codopant": null, "share": 50, "cations": 4}, "added_cations_1e14_per_cm2": {"Be": 3.63}, "method": "Learned potentials made this structure. NEP89 quenched the two films, and PET-MAD relaxed them, and then, with every mass set to 25 u, melted the middle of the stack at 5000 K, held it at 3200 K for 4.5 ps, cooled it to 1400 K in 9 ps and then to 100 K, and relaxed it. r²SCAN at 500 eV (PAW, Γ point, dipole correction) then relaxed it for up to 12 steps, towards 0.12 eV/Å. Atoms tagged 0 stayed where the potentials put them, and those tagged 2 moved as one body. The undoped stacks' and crystalline oxides' values were calculated beforehand in the DFT code, with the same PAW files. A threshold shift is the vacuum step of a blank, which is the same stack with a layer of HfO₂, less this stack's. The blank's layer has as many cations as this one. What HSE06 adds to the blank is taken from a blank with eight. No cell was tested for whether bonds still join the silica to the hafnia.", "check_against_measurements": "At this dose the method failed its check. With La, Al and Y, mean shifts from the blank were 0.165 V off, where predicting no shift gives 0.166, though the three came out in the measured order. From the stack with no layer, which wasn't the check's zero, they were 0.05 V off. The measured values were interpolated or scaled from other doses, and the other elements and quantities are unchecked at this one. No measured shift was compared for Be.", "limits": "There is no silicon channel, gate metal or fixed charge, and the layer was put at the interface by hand. The potentials have no explicit long-range electrostatics. PET-MAD's energies favour large dipoles more than r²SCAN's do, so it probably exaggerates differences between layers. The slab's free faces can set its gap. The melt's height is fixed by an assumed volume for each oxide, which the added thickness mostly repeats.", "note": "This is one small glass. Its step scatters from glass to glass by 0.6 to 1.2 V, depending on the layer, so only the mean of many is a prediction. A state's shares are as the DFT code divides it among the atoms, and another division would give other shares.", "zero_of_the_shifts": "The blank only adds HfO₂ to HfO₂, which should shift nothing, yet its vacuum step lies 0.21 ± 0.05 V from that of the stack with no layer, for an unknown cause. So the zero of these shifts is unsure by about that much, and those from the blank were mostly more negative than the measured ones.", "threshold_shift_of_all_cells_V": {"mean": 0.007, "standard_error": 0.064, "cells": 128, "mean_from_the_stack_with_no_layer": 0.22}, "r2SCAN": {"vacuum_step_hafnia_less_silica_eV": 0.108, "slab_gap_eV": 3.85, "highest_filled_state_shares": {"O": 0.95, "Si": 0.0, "Hf": 0.05, "Be": 0.0}, "lowest_empty_state_shares": {"O": 0.64, "Si": 0.27, "Hf": 0.09, "Be": 0.0}, "threshold_shift_V": -0.916, "largest_force_left_eV_per_angstrom": 0.077, "dopants": {"Be": {"effective_coordination_number": 3.12, "oxygen_bond_angstrom": 1.566, "share_of_its_oxygens_on_Si": 0.27, "share_of_its_oxygens_on_Hf": 0.91}}, "Si_O_Si_bridges": 43, "oxygens_on_one_Si": 9, "O_O_bonds": 0}, "HSE06_on_that_structure": {"vacuum_step_hafnia_less_silica_eV": 0.086, "slab_gap_eV": 4.802}, "structure_from_the_learned_potentials": {"cell_angstrom": [10.5, 10.5, 27.0], "elements": "O Si Si O O Si Si O O Si O O Si O O O O O Si O O O O O O O O O Si O O Si O O O Si Si O O O Si O O O Si O O Si O O Si Si Si O Si O O O O Si O O Si Si Si O Si Si O O O O Hf Hf O Hf Hf O O O Hf Hf O O O O O O O O O O Hf O O O Hf Hf Hf O O O O O O Hf O Hf O O O O O O O O O Hf Hf Hf O O O Hf O O O Hf O O Hf Hf Hf O O Hf O O Hf O O Hf O Hf O Be Be Be O O Be O", "tags": "10001011111010010011000010101010111011110000100001011100011010100010011012111211221212221212222112122111222112121122222121111112121121222211112211111111", "positions_angstrom": [[8.555, 9.018, 11.45], [2.773, 7.508, 6.112], [5.548, 6.995, 6.916], [3.584, 1.217, 7.857], [1.704, 1.909, 12.628], [3.217, 6.475, 8.623], [10.166, 4.699, 10.597], [2.533, 10.069, 14.05], [4.339, 10.428, 9.784], [4.436, 9.9, 11.292], [7.695, 2.621, 9.199], [2.497, 7.604, 7.712], [2.899, 0.95, 13.345], [8.548, 8.969, 5.954], [0.393, 4.509, 6.691], [1.753, 7.292, 12.669], [6.854, 7.806, 7.428], [10.115, 5.268, 9.054], [3.937, 1.431, 9.399], [4.1, 0.648, 12.287], [9.142, 8.653, 8.525], [6.147, 5.694, 6.155], [2.276, 0.732, 5.725], [8.913, 0.657, 7.492], [1.002, 3.826, 10.794], [10.33, 0.14, 5.347], [0.23, 9.596, 12.797], [8.212, 4.478, 7.398], [10.096, 9.461, 11.384], [4.796, 1.503, 5.575], [8.921, 3.793, 11.142], [2.027, 4.667, 6.645], [2.764, 6.654, 10.159], [10.25, 10.497, 10.088], [5.136, 2.373, 9.925], [0.05, 9.358, 8.945], [6.259, 3.401, 9.434], [3.237, 8.853, 11.399], [5.919, 9.318, 11.52], [10.198, 6.02, 11.573], [6.69, 4.342, 6.855], [7.545, 0.778, 5.231], [4.416, 7.71, 5.96], [2.776, 3.269, 6.235], [7.332, 10.114, 11.274], [5.593, 3.934, 7.998], [2.401, 5.958, 5.677], [9.656, 5.201, 7.506], [9.346, 6.672, 6.896], [7.476, 0.817, 12.289], [8.824, 0.057, 5.959], [2.217, 2.962, 11.389], [9.677, 5.699, 13.11], [0.708, 8.397, 10.346], [1.202, 10.078, 6.052], [2.55, 5.073, 8.133], [4.798, 6.534, 8.277], [8.069, 5.426, 12.877], [2.638, 1.997, 10.166], [6.364, 1.635, 5.988], [6.542, 4.522, 10.585], [6.475, 1.238, 7.57], [7.521, 4.227, 11.904], [3.366, 1.736, 6.342], [7.773, 1.135, 8.554], [0.888, 9.844, 7.643], [2.132, 7.716, 11.19], [8.456, 7.984, 7.22], [6.737, 3.186, 5.743], [3.325, 3.851, 12.154], [7.449, 0.069, 9.708], [1.851, 8.677, 5.459], [4.533, 3.116, 17.72], [4.621, 2.158, 21.343], [10.453, 4.315, 13.517], [8.13, 3.282, 17.638], [9.613, 5.848, 16.32], [2.87, 1.01, 21.767], [2.902, 4.456, 18.107], [0.568, 9.623, 15.839], [2.868, 10.076, 20.24], [6.373, 10.074, 20.238], [0.793, 4.653, 16.088], [4.621, 3.411, 19.761], [6.586, 9.786, 18.026], [6.373, 8.702, 21.708], [9.871, 8.701, 21.719], [8.132, 8.663, 19.757], [6.003, 1.24, 14.568], [2.868, 6.263, 21.768], [8.294, 9.9, 16.076], [4.621, 0.687, 19.952], [9.868, 4.821, 20.244], [8.12, 5.939, 19.948], [6.372, 1.01, 21.766], [6.44, 2.1, 17.878], [8.217, 8.625, 17.628], [4.62, 7.409, 21.34], [1.464, 3.583, 14.486], [1.112, 8.663, 19.757], [8.123, 3.413, 19.759], [9.968, 9.897, 18.093], [5.689, 5.652, 14.203], [9.958, 2.119, 17.957], [1.12, 0.69, 19.951], [2.867, 4.822, 20.246], [4.619, 5.936, 19.953], [1.143, 3.338, 17.678], [8.263, 1.883, 16.105], [6.372, 3.451, 21.714], [3.43, 2.15, 14.348], [8.123, 0.69, 19.948], [4.553, 0.994, 16.575], [1.969, 7.449, 15.896], [1.119, 3.412, 19.764], [2.866, 8.702, 21.708], [6.37, 6.261, 21.767], [8.123, 2.157, 21.342], [6.37, 4.823, 20.243], [6.134, 5.686, 16.189], [4.622, 8.662, 19.757], [6.273, 4.609, 18.023], [2.675, 9.883, 18.0], [9.919, 0.769, 16.46], [10.022, 7.386, 17.527], [9.793, 4.67, 18.103], [7.601, 7.04, 16.596], [8.122, 7.409, 21.339], [2.945, 4.987, 14.689], [9.866, 3.449, 21.718], [1.181, 8.633, 17.508], [1.263, 8.526, 14.236], [1.117, 7.41, 21.341], [4.392, 6.397, 16.506], [9.867, 6.257, 21.769], [9.871, 10.071, 20.242], [9.87, 1.006, 21.769], [1.118, 5.938, 19.953], [6.654, 0.647, 16.48], [2.729, 2.026, 17.748], [5.035, 3.512, 15.739], [4.62, 4.157, 13.783], [2.87, 3.452, 21.719], [1.12, 2.156, 21.346], [6.569, 3.254, 12.847], [3.271, 0.633, 17.367], [6.724, 1.695, 13.265], [3.072, 6.244, 15.794], [0.851, 2.107, 15.723], [9.961, 6.745, 14.344], [4.711, 1.832, 15.244], [8.103, 4.575, 16.054]]}, "structure_after_r2SCAN": {"cell_angstrom": [10.5, 10.5, 27.0], "elements": "O Si Si O O Si Si O O Si O O Si O O O O O Si O O O O O O O O O Si O O Si O O O Si Si O O O Si O O O Si O O Si O O Si Si Si O Si O O O O Si O O Si Si Si O Si Si O O O O Hf Hf O Hf Hf O O O Hf Hf O O O O O O O O O O Hf O O O Hf Hf Hf O O O O O O Hf O Hf O O O O O O O O O Hf Hf Hf O O O Hf O O O Hf O O Hf Hf Hf O O Hf O O Hf O O Hf O Hf O Be Be Be O O Be O", "tags": "10001011111010010011000010101010111011110000100001011100011010100010011012111211221212221212222112122111222112121122222121111112121121222211112211111111", "positions_angstrom": [[8.583, 8.996, 11.42], [2.773, 7.508, 6.112], [5.548, 6.995, 6.916], [3.584, 1.217, 7.857], [1.706, 1.866, 12.557], [3.217, 6.475, 8.623], [10.179, 4.692, 10.58], [2.588, 10.064, 13.988], [4.415, 10.422, 9.741], [4.472, 9.885, 11.251], [7.692, 2.618, 9.195], [2.497, 7.604, 7.712], [2.925, 0.95, 13.284], [8.548, 8.969, 5.954], [0.393, 4.509, 6.691], [1.79, 7.286, 12.628], [6.854, 7.806, 7.428], [10.115, 5.268, 9.054], [3.962, 1.419, 9.392], [4.12, 0.646, 12.217], [9.142, 8.653, 8.525], [6.147, 5.694, 6.155], [2.276, 0.732, 5.725], [8.913, 0.657, 7.492], [0.991, 3.782, 10.723], [10.33, 0.14, 5.347], [0.257, 9.605, 12.772], [8.212, 4.478, 7.398], [10.114, 9.469, 11.369], [4.796, 1.503, 5.575], [8.927, 3.796, 11.108], [2.027, 4.667, 6.645], [2.77, 6.629, 10.153], [10.262, 10.507, 10.076], [5.135, 2.388, 9.929], [0.05, 9.358, 8.945], [6.261, 3.408, 9.433], [3.261, 8.852, 11.316], [5.948, 9.297, 11.503], [10.227, 6.033, 11.517], [6.69, 4.342, 6.855], [7.545, 0.778, 5.231], [4.416, 7.71, 5.96], [2.776, 3.269, 6.235], [7.359, 10.089, 11.253], [5.593, 3.934, 7.998], [2.401, 5.958, 5.677], [9.656, 5.201, 7.506], [9.346, 6.672, 6.896], [7.53, 0.81, 12.238], [8.824, 0.057, 5.959], [2.2, 2.927, 11.334], [9.699, 5.722, 13.051], [0.728, 8.406, 10.317], [1.202, 10.078, 6.052], [2.55, 5.073, 8.133], [4.798, 6.534, 8.277], [8.092, 5.463, 12.811], [2.637, 1.957, 10.124], [6.364, 1.635, 5.988], [6.556, 4.559, 10.546], [6.475, 1.238, 7.57], [7.539, 4.256, 11.863], [3.366, 1.736, 6.342], [7.773, 1.135, 8.554], [0.888, 9.844, 7.643], [2.15, 7.719, 11.157], [8.456, 7.984, 7.22], [6.737, 3.186, 5.743], [3.285, 3.847, 12.085], [7.459, 0.05, 9.684], [1.851, 8.677, 5.459], [4.558, 3.118, 17.604], [4.656, 2.184, 21.203], [10.46, 4.326, 13.422], [8.15, 3.286, 17.5], [9.628, 5.868, 16.239], [2.905, 1.035, 21.627], [2.935, 4.482, 17.939], [0.592, 9.628, 15.737], [2.903, 10.101, 20.1], [6.408, 10.099, 20.098], [0.816, 4.674, 15.967], [4.655, 3.436, 19.621], [6.617, 9.792, 17.882], [6.408, 8.727, 21.568], [9.906, 8.726, 21.579], [8.166, 8.688, 19.616], [6.008, 1.251, 14.449], [2.903, 6.288, 21.628], [8.327, 9.904, 15.937], [4.656, 0.712, 19.812], [9.903, 4.846, 20.104], [8.155, 5.964, 19.808], [6.406, 1.034, 21.626], [6.47, 2.105, 17.747], [8.257, 8.645, 17.497], [4.655, 7.434, 21.2], [1.482, 3.612, 14.39], [1.147, 8.688, 19.616], [8.158, 3.438, 19.619], [9.994, 9.925, 17.961], [5.715, 5.671, 14.056], [9.982, 2.137, 17.817], [1.154, 0.715, 19.811], [2.902, 4.847, 20.106], [4.654, 5.961, 19.813], [1.175, 3.354, 17.554], [8.281, 1.887, 15.972], [6.407, 3.476, 21.574], [3.451, 2.167, 14.258], [8.157, 0.715, 19.808], [4.572, 1.036, 16.462], [2.015, 7.444, 15.832], [1.154, 3.437, 19.624], [2.901, 8.727, 21.568], [6.405, 6.286, 21.627], [8.157, 2.182, 21.202], [6.405, 4.848, 20.103], [6.182, 5.7, 16.057], [4.656, 8.686, 19.616], [6.305, 4.619, 17.875], [2.704, 9.909, 17.856], [9.941, 0.788, 16.331], [10.05, 7.415, 17.422], [9.814, 4.691, 17.969], [7.653, 7.04, 16.475], [8.157, 7.434, 21.199], [2.976, 5.006, 14.614], [9.901, 3.474, 21.578], [1.21, 8.65, 17.428], [1.31, 8.525, 14.2], [1.152, 7.435, 21.201], [4.46, 6.438, 16.377], [9.902, 6.282, 21.628], [9.906, 10.096, 20.102], [9.905, 1.031, 21.629], [1.153, 5.963, 19.812], [6.673, 0.646, 16.352], [2.741, 2.039, 17.636], [5.081, 3.527, 15.608], [4.627, 4.188, 13.692], [2.905, 3.477, 21.579], [1.154, 2.181, 21.206], [6.606, 3.251, 12.766], [3.285, 0.661, 17.233], [6.759, 1.707, 13.184], [3.113, 6.241, 15.731], [0.884, 2.118, 15.591], [9.996, 6.775, 14.262], [4.747, 1.878, 15.138], [8.144, 4.575, 15.912]]}, "run_times": ["melt and quench of 2 cells with the learned potential PET-MAD, 64 runs (152 atoms): 2,042 to 4,110 s each on 4 vCPUs (AMD EPYC, Intel Xeon).", "r²SCAN relaxation, 128 runs (152 atoms): 95 to 919 s each on 16 vCPUs (AMD EPYC, Intel Xeon).", "HSE06 single point, 4 runs (152 atoms): 384 to 696 s each on 16 vCPUs (AMD EPYC, Intel Xeon)."]}